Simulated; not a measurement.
{"material": "Cu3Al", "structure_type": "space group Pmmn", "space_group": "Pmmn (59)", "method": "Plane-wave PAW DFT, on a perfect, fully ordered crystal. r²SCAN, PBEsol and RPBE each relaxed it at 0 K within its space group, and searched its primitive cell for a lower electronic or magnetic state. Each keeps its own lattice. The main method is r²SCAN, whose lattice and moments any further method takes, with no such search. Spin–orbit coupling is left out unless it's named. Each film or square line is a flawless single crystal at 295 K, with the bulk's bands, and with walls that are assumed to scatter every electron diffusely. Grain boundaries, liners, surface states and confinement are left out, so the narrowest widths only show that model's limit. It's solved in the relaxation-time approximation, in which each state takes the transport time of the nearest patch of the Fermi surface in the bulk's full Boltzmann solution for scattering by phonons. A mean is over 192 evenly spread orientations, as for long grains in series.", "lab_check": "This model passed its lab check on elemental metals' films. With diffuse faces the main method differed from 16 measured rises in resistivity of thin single-crystal films, of 6 elemental metals and nearly all from one laboratory, by 39% on average (12 too low), where our limit for passing is 50%, and gave about half of the one magnet's. It differed from 12 less certain values by a factor of 1.5 on average. An earlier study of this model missed a stricter limit on more films. Lines are unchecked. No compound has a firm check.", "conventional_cell_by_method": {"r²SCAN": {"a_A": 4.1873, "b_A": 5.1386, "c_A": 4.4771}, "PBEsol": {"a_A": 4.175, "b_A": 5.1232, "c_A": 4.4688}, "RPBE": {"a_A": 4.28, "b_A": 5.2605, "c_A": 4.5825}}, "primitive_cell_in_r²SCAN": {"vectors_A": [[4.1873, 0.0, 0.0], [0.0, 5.1386, 0.0], [0.0, 0.0, 4.4771]], "fractional_sites": [["Al", 0.0, 0.0, 0.6649], ["Al", 0.5, 0.5, 0.3351], ["Cu", 0.0, 0.5, 0.6675], ["Cu", 0.5, 0.0, 0.3325], ["Cu", 0.0, 0.2509, 0.1642], ["Cu", 0.0, 0.7491, 0.1642], ["Cu", 0.5, 0.2491, 0.8358], ["Cu", 0.5, 0.7509, 0.8358]]}, "largest_difference_from_a_fuller_solution_on_the_Cartesian_axes_at_5_to_20_nm_percent": {"r²SCAN": 1.6, "PBEsol": 1.5, "RPBE": 1.3}, "widths_nm": [2, 3, 4, 5, 7, 10, 15, 20, 30, 50], "mean_resistivity_uohm_cm": {"r²SCAN": {"bulk": 4.58, "film": [20.5, 15.9, 13.4, 11.8, 9.96, 8.45, 7.21, 6.55, 5.88, 5.33], "line": [42.0, 29.8, 23.7, 20.0, 15.7, 12.4, 9.78, 8.45, 7.12, 6.06]}, "PBEsol": {"bulk": 4.58, "film": [20.2, 15.7, 13.3, 11.7, 9.87, 8.39, 7.16, 6.52, 5.85, 5.32], "line": [41.4, 29.5, 23.4, 19.7, 15.5, 12.3, 9.69, 8.39, 7.08, 6.03]}, "RPBE": {"bulk": 5.04, "film": [21.2, 16.5, 14.0, 12.4, 10.5, 8.93, 7.66, 7.0, 6.32, 5.78], "line": [42.7, 30.4, 24.2, 20.5, 16.1, 12.8, 10.2, 8.89, 7.56, 6.5]}}, "least_and_most_of_the_orientations_tried_in_r²SCAN_uohm_cm": {"film": {"5 nm": [8.24, 14.9], "10 nm": [6.27, 10.3], "20 nm": [5.13, 7.82]}, "line": {"5 nm": [15.1, 25.3], "10 nm": [9.74, 15.2], "20 nm": [6.84, 10.0]}}, "by_top_face_in_r²SCAN_uohm_cm": {"(001), with the current along [100]": {"film": {"5 nm": 9.2, "10 nm": 6.64, "20 nm": 5.13}, "line": {"5 nm": 18.8, "10 nm": 11.1, "20 nm": 7.14}}, "(001), with the current at right angles to [100]": {"film": {"5 nm": 9.74, "10 nm": 7.78, "20 nm": 6.57}, "line": {"5 nm": 20.9, "10 nm": 13.3, "20 nm": 9.28}}, "(100), with the current along [001]": {"film": {"5 nm": 13.5, "10 nm": 9.72, "20 nm": 7.53}, "line": {"5 nm": 21.5, "10 nm": 13.7, "20 nm": 9.46}}, "(100), with the current at right angles to [001]": {"film": {"5 nm": 14.9, "10 nm": 10.3, "20 nm": 7.82}, "line": {"5 nm": 20.9, "10 nm": 13.3, "20 nm": 9.28}}, "(010), with the current along [100]": {"film": {"5 nm": 11.8, "10 nm": 7.72, "20 nm": 5.54}, "line": {"5 nm": 18.8, "10 nm": 11.1, "20 nm": 7.15}}, "(010), with the current at right angles to [100]": {"film": {"5 nm": 13.9, "10 nm": 9.64, "20 nm": 7.3}, "line": {"5 nm": 21.5, "10 nm": 13.7, "20 nm": 9.46}}, "(110), with the current along [001]": {"film": {"5 nm": 12.9, "10 nm": 9.38, "20 nm": 7.34}, "line": {"5 nm": 21.5, "10 nm": 13.6, "20 nm": 9.42}}, "(110), with the current at right angles to [001]": {"film": {"5 nm": 12.8, "10 nm": 8.81, "20 nm": 6.62}, "line": {"5 nm": 18.9, "10 nm": 11.8, "20 nm": 8.1}}, "(101), with the current along [010]": {"film": {"5 nm": 13.7, "10 nm": 9.71, "20 nm": 7.47}, "line": {"5 nm": 21.2, "10 nm": 13.5, "20 nm": 9.41}}, "(101), with the current at right angles to [010]": {"film": {"5 nm": 12.0, "10 nm": 8.33, "20 nm": 6.32}, "line": {"5 nm": 19.7, "10 nm": 12.0, "20 nm": 8.1}}, "(011), with the current along [100]": {"film": {"5 nm": 10.3, "10 nm": 7.04, "20 nm": 5.27}, "line": {"5 nm": 18.7, "10 nm": 11.0, "20 nm": 7.13}}, "(011), with the current at right angles to [100]": {"film": {"5 nm": 13.9, "10 nm": 9.61, "20 nm": 7.3}, "line": {"5 nm": 24.4, "10 nm": 14.8, "20 nm": 9.91}}, "(111), with the current along [10-1]": {"film": {"5 nm": 10.7, "10 nm": 7.73, "20 nm": 6.09}, "line": {"5 nm": 19.7, "10 nm": 11.9, "20 nm": 8.03}}, "(111), with the current at right angles to [10-1]": {"film": {"5 nm": 13.4, "10 nm": 9.39, "20 nm": 7.16}, "line": {"5 nm": 23.3, "10 nm": 14.2, "20 nm": 9.45}}}, "mean_resistivity_of_a_10_nm_line": {"range_across_methods_as_percent_of_their_mean": 4.7, "over_copper's_in_the_same_functional": {"r²SCAN": 1.52, "PBEsol": 1.53, "RPBE": 1.48}}, "mean_resistivity_of_a_5_nm_line": {"range_across_methods_as_percent_of_their_mean": 3.7, "over_copper's_in_the_same_functional": {"r²SCAN": 1.38, "PBEsol": 1.38, "RPBE": 1.33}}, "run_times": ["r²SCAN relaxation of the crystal, with a search for lower electronic states, in the DFT code (8 atoms): 115 s on 16 vCPUs (AMD EPYC).", "PBEsol relaxation of the crystal, with a search for lower electronic states, in the DFT code (8 atoms): 76 s on 32 vCPUs (AMD EPYC).", "RPBE relaxation of the crystal, with a search for lower electronic states, in the DFT code (8 atoms): 78 s on 32 vCPUs (AMD EPYC).", "r²SCAN phonons and phonon-limited resistivity, in the DFT code (8 atoms): 1,730 s on 32 vCPUs (AMD EPYC).", "PBEsol phonons and phonon-limited resistivity, in the DFT code (8 atoms): 1,105 s on 32 vCPUs (Intel Xeon).", "RPBE phonons and phonon-limited resistivity, in the DFT code (8 atoms): 1,245 s on 32 vCPUs (AMD EPYC)."]}